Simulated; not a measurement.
{"material": "amorphous SiO₂/largely crystalline HfO₂ with an oxide layer of 50% La and 50% Sc", "family": "dipole layers between amorphous silica and largely crystalline hafnia", "design": {"dopant": "La", "codopant": "Sc", "share": 50}, "added_cations_1e14_per_cm2": {"La": 3.63, "Sc": 3.63}, "method": "Learned potentials made this structure. NEP89 quenched the two films, and PET-MAD relaxed them, and then, with every mass set to 25 u, melted the middle of the stack at 5000 K, held it at 3200 K for 4.5 ps, cooled it to 1400 K in 9 ps and then to 100 K, and relaxed it. r²SCAN at 500 eV (PAW, Γ point, dipole correction) then relaxed it for up to 12 steps, towards 0.12 eV/Å. Atoms tagged 0 stayed where the potentials put them, and those tagged 2 moved as one body. The undoped stacks' and crystalline oxides' values were calculated beforehand in the DFT code, with the same PAW files. A threshold shift is the vacuum step of a blank, which is the same stack with a layer of HfO₂, less this stack's.", "check_against_measurements": "This method missed its check: for six elements, differences between mean shifts were 0.32 V off, where 0.25 was allowed and predicting no change gives 0.44. That supports a large change's direction, and not its size. The other quantities are unchecked. Measured with Sc alone, in other stacks: −0.05 V for a whole film of its oxide, with fixed charge taken out (Adachi et al., ECS Transactions 11(4), 157, 2007).", "limits": "There is no silicon channel, gate metal or fixed charge, and the layer was put at the interface by hand. The potentials have no explicit long-range electrostatics. PET-MAD's energies favour large dipoles more than r²SCAN's do, so it probably exaggerates differences between layers. The slab's free faces can set its gap. The melt's height is fixed by an assumed volume for each oxide, which the added thickness mostly repeats.", "note": "This is one small glass. Its step scatters from glass to glass by 0.6 to 1.2 V, depending on the layer, so only the mean of many is a prediction. A state's shares are as the DFT code divides it among the atoms, and another division would give other shares.", "zero_of_the_shifts": "The blank only adds HfO₂ to HfO₂, which should shift nothing, yet its vacuum step lies 0.26 ± 0.05 V from that of the stack with no layer, for an unknown cause. So the zero of these shifts is unsure by about that much, and those from the blank were mostly more negative than the measured ones.", "threshold_shift_of_all_cells_V": {"mean": -0.437, "standard_error": 0.065, "cells": 128, "mean_from_the_stack_with_no_layer": -0.172}, "r2SCAN": {"vacuum_step_hafnia_less_silica_eV": -0.943, "slab_gap_eV": 4.35, "highest_filled_state_shares": {"Si": 0.0, "O": 0.96, "Hf": 0.04, "Sc": 0.0, "La": 0.0}, "lowest_empty_state_shares": {"Si": 0.02, "O": 0.43, "Hf": 0.34, "Sc": 0.1, "La": 0.12}, "threshold_shift_V": -0.974, "largest_force_left_eV_per_angstrom": 0.202, "dopants": {"La": {"effective_coordination_number": 4.93, "oxygen_bond_angstrom": 2.392, "share_of_its_oxygens_on_Si": 0.59, "share_of_its_oxygens_on_Hf": 0.29}, "Sc": {"effective_coordination_number": 4.91, "oxygen_bond_angstrom": 2.075, "share_of_its_oxygens_on_Si": 0.41, "share_of_its_oxygens_on_Hf": 0.53}}, "Si_O_Si_bridges": 41, "oxygens_on_one_Si": 14, "O_O_bonds": 0}, "structure_from_the_learned_potentials": {"cell_angstrom": [10.5, 10.5, 29.0], "elements": "Si Si O O Si O Si O O O O O Si O O O Si O O O O Si O O Si O O O O O Si O O O O O O Si O O Si O O O Si O O O O O O Si O Si O O O Si O Si Si O Si Si Si Si Si O Si O Si O O O O Hf O Hf O O Hf O O Hf Hf Hf O Hf Hf O Hf O O O O O O O O Hf Hf O O O Hf Hf O Hf O O O O O Hf O O Hf Hf O O O Hf O O O O O Hf O O O Hf Hf O O O O Hf Hf Hf O O O O Sc O Sc O La La La Sc O O O O La O Sc O O O O O", "tags": "11101100101010010100111100111001100011101110011100100000011110100000011022212222111112112111122221212221221222112112221111211121112221221121212111111111111111111111", "positions_angstrom": [[1.861, 3.514, 13.026], [0.154, 5.733, 11.985], [9.6, 7.751, 9.973], [8.092, 8.083, 7.825], [0.055, 1.945, 8.848], [1.548, 1.951, 12.717], [3.524, 4.917, 7.85], [3.116, 3.634, 6.906], [0.486, 10.326, 11.582], [4.098, 6.416, 5.358], [1.372, 5.896, 10.87], [0.769, 2.7, 5.929], [1.172, 1.238, 11.3], [2.774, 8.664, 6.328], [2.64, 6.227, 7.491], [7.355, 1.53, 9.974], [5.498, 5.743, 5.991], [0.18, 2.261, 10.473], [1.29, 6.825, 5.403], [4.812, 10.078, 5.922], [5.284, 8.472, 11.71], [2.839, 5.18, 10.75], [0.119, 7.082, 12.898], [2.588, 0.917, 10.422], [6.309, 0.128, 6.116], [5.06, 5.32, 7.497], [3.966, 7.158, 13.528], [4.003, 6.273, 11.011], [3.21, 4.52, 9.353], [6.863, 2.955, 7.56], [2.055, 2.389, 6.885], [4.91, 1.92, 8.91], [2.845, 3.996, 11.827], [10.346, 6.828, 7.744], [1.585, 2.335, 8.444], [8.13, 5.674, 8.838], [1.304, 1.046, 15.695], [6.578, 0.791, 11.226], [7.457, 3.845, 14.079], [6.619, 6.899, 5.934], [1.96, 10.104, 16.01], [10.373, 0.363, 8.67], [7.295, 7.053, 11.084], [3.594, 10.123, 8.357], [2.75, 7.057, 6.097], [9.304, 5.316, 11.253], [6.942, 4.418, 11.307], [7.377, 9.91, 11.585], [6.418, 1.572, 5.357], [9.166, 7.465, 5.503], [6.497, 1.946, 12.394], [3.431, 10.082, 6.751], [10.021, 4.987, 5.992], [7.791, 7.989, 6.217], [2.642, 0.963, 6.387], [6.151, 4.342, 5.383], [6.517, 0.387, 7.702], [3.985, 7.597, 11.944], [7.238, 8.222, 13.528], [3.998, 0.745, 9.596], [6.572, 3.622, 12.739], [9.66, 3.036, 7.912], [7.86, 5.593, 10.587], [9.029, 7.041, 8.664], [10.364, 6.546, 6.133], [6.956, 3.012, 5.927], [6.589, 1.735, 8.587], [8.534, 3.008, 5.53], [9.867, 3.431, 6.338], [9.999, 7.059, 15.907], [6.874, 8.365, 11.96], [7.341, 9.453, 5.664], [6.008, 7.294, 23.637], [8.401, 9.043, 21.629], [3.201, 0.294, 23.584], [3.85, 3.752, 18.208], [5.68, 2.044, 21.826], [9.818, 0.29, 22.115], [6.008, 0.295, 23.637], [3.151, 9.045, 21.627], [8.759, 7.311, 17.559], [10.306, 3.99, 15.944], [4.728, 3.669, 16.067], [1.262, 1.97, 19.613], [0.842, 5.597, 16.316], [7.152, 9.043, 23.214], [2.226, 6.199, 15.04], [6.375, 1.953, 19.698], [4.566, 7.294, 22.11], [5.154, 5.333, 18.018], [0.875, 9.231, 19.45], [9.836, 8.691, 18.379], [5.078, 7.29, 20.07], [5.68, 5.543, 21.825], [3.15, 2.045, 21.628], [0.759, 0.291, 23.64], [3.15, 5.547, 21.628], [2.351, 0.234, 19.694], [8.449, 3.795, 23.589], [6.223, 5.621, 19.546], [1.904, 5.541, 23.215], [6.008, 3.795, 23.638], [0.429, 9.043, 21.827], [2.696, 2.018, 17.929], [7.153, 5.543, 23.215], [1.904, 2.042, 23.215], [7.863, 5.342, 17.351], [7.153, 2.043, 23.215], [0.758, 3.792, 23.643], [3.199, 3.794, 23.583], [0.565, 4.489, 12.97], [2.35, 3.712, 19.767], [8.4, 2.045, 21.63], [9.033, 3.878, 18.254], [3.583, 10.341, 15.927], [3.2, 7.294, 23.586], [9.816, 7.292, 22.115], [4.567, 3.795, 22.111], [10.355, 0.376, 20.068], [7.458, 3.714, 19.47], [5.229, 1.916, 18.068], [1.218, 5.384, 19.642], [0.428, 5.542, 21.828], [1.894, 9.588, 17.567], [2.636, 3.564, 14.42], [7.41, 7.349, 19.145], [0.428, 2.042, 21.83], [3.767, 0.299, 18.251], [10.261, 3.848, 19.999], [10.455, 2.225, 18.04], [0.76, 7.292, 23.64], [1.905, 9.041, 23.214], [9.816, 3.792, 22.116], [1.113, 7.325, 20.046], [8.45, 7.294, 23.589], [8.45, 0.292, 23.587], [4.971, 0.267, 20.043], [6.206, 8.991, 19.577], [4.568, 0.295, 22.112], [10.144, 2.007, 16.106], [5.679, 9.045, 21.824], [8.126, 2.528, 16.929], [8.4, 5.546, 21.63], [4.974, 3.736, 20.002], [4.061, 5.21, 14.57], [7.311, 0.286, 18.975], [7.464, 0.495, 16.827], [5.07, 3.942, 13.274], [9.283, 8.84, 14.48], [0.892, 9.04, 9.786], [5.542, 8.46, 15.493], [6.683, 4.512, 15.893], [2.249, 5.202, 17.773], [9.087, 0.38, 15.612], [5.698, 6.111, 15.34], [6.126, 0.36, 15.44], [4.462, 1.855, 14.733], [1.353, 9.094, 14.899], [1.902, 7.666, 13.672], [5.159, 9.221, 17.922], [2.579, 8.364, 11.801], [5.068, 0.334, 10.78], [10.231, 5.692, 18.215], [7.706, 8.616, 16.41]]}, "structure_after_r2SCAN": {"cell_angstrom": [10.5, 10.5, 29.0], "elements": "Si Si O O Si O Si O O O O O Si O O O Si O O O O Si O O Si O O O O O Si O O O O O O Si O O Si O O O Si O O O O O O Si O Si O O O Si O Si Si O Si Si Si Si Si O Si O Si O O O O Hf O Hf O O Hf O O Hf Hf Hf O Hf Hf O Hf O O O O O O O O Hf Hf O O O Hf Hf O Hf O O O O O Hf O O Hf Hf O O O Hf O O O O O Hf O O O Hf Hf O O O O Hf Hf Hf O O O O Sc O Sc O La La La Sc O O O O La O Sc O O O O O", "tags": "11101100101010010100111100111001100011101110011100100000011110100000011022212222111112112111122221212221221222112112221111211121112221221121212111111111111111111111", "positions_angstrom": [[1.878, 3.74, 13.003], [0.171, 5.807, 11.769], [9.59, 7.743, 9.98], [8.092, 8.083, 7.825], [0.055, 1.976, 8.864], [1.741, 2.189, 12.601], [3.524, 4.917, 7.85], [3.116, 3.634, 6.906], [0.569, 10.467, 11.683], [4.098, 6.416, 5.358], [1.326, 5.856, 10.587], [0.769, 2.7, 5.929], [1.258, 1.351, 11.29], [2.774, 8.664, 6.328], [2.64, 6.227, 7.491], [7.445, 1.536, 9.906], [5.498, 5.743, 5.991], [0.224, 2.338, 10.474], [1.29, 6.825, 5.403], [4.812, 10.078, 5.922], [5.386, 8.546, 11.449], [2.858, 5.301, 10.616], [0.301, 7.21, 12.564], [2.65, 0.968, 10.415], [6.309, 0.128, 6.116], [5.06, 5.32, 7.497], [4.156, 7.048, 13.126], [3.972, 6.466, 10.545], [3.226, 4.417, 9.345], [6.863, 2.955, 7.56], [2.055, 2.389, 6.885], [4.923, 1.94, 8.891], [2.95, 4.503, 12.021], [10.346, 6.828, 7.744], [1.585, 2.335, 8.444], [8.13, 5.674, 8.838], [1.828, 0.955, 15.37], [6.71, 0.705, 11.113], [7.484, 3.747, 13.935], [6.619, 6.899, 5.934], [2.348, 9.94, 15.599], [10.363, 0.392, 8.739], [7.204, 6.93, 10.901], [3.594, 10.123, 8.357], [2.75, 7.057, 6.097], [9.271, 5.324, 11.211], [6.983, 4.266, 11.163], [7.528, 9.814, 11.326], [6.418, 1.572, 5.357], [9.166, 7.465, 5.503], [6.708, 1.773, 12.343], [3.431, 10.082, 6.751], [10.021, 4.987, 5.992], [7.791, 7.989, 6.217], [2.642, 0.963, 6.387], [6.151, 4.342, 5.383], [6.517, 0.387, 7.702], [4.088, 7.667, 11.627], [7.372, 8.12, 13.248], [4.038, 0.75, 9.578], [6.657, 3.46, 12.588], [9.66, 3.036, 7.912], [7.841, 5.494, 10.496], [9.029, 7.041, 8.664], [10.364, 6.546, 6.133], [6.956, 3.012, 5.927], [6.589, 1.735, 8.587], [8.534, 3.008, 5.53], [9.867, 3.431, 6.338], [10.341, 6.719, 15.418], [6.955, 8.306, 11.713], [7.341, 9.453, 5.664], [6.598, 7.057, 23.188], [8.99, 8.806, 21.181], [3.79, 0.056, 23.136], [4.248, 3.567, 17.816], [6.269, 1.807, 21.377], [10.407, 0.053, 21.666], [6.597, 0.057, 23.188], [3.741, 8.807, 21.179], [9.266, 7.117, 17.118], [10.402, 3.752, 15.704], [4.891, 3.555, 15.729], [1.77, 1.74, 19.219], [1.232, 5.268, 15.852], [7.742, 8.806, 22.766], [2.62, 6.334, 14.875], [6.894, 1.752, 19.209], [5.156, 7.056, 21.661], [5.687, 5.061, 17.576], [1.347, 9.021, 18.998], [10.418, 8.528, 17.767], [5.622, 7.027, 19.61], [6.269, 5.306, 21.376], [3.74, 1.808, 21.179], [1.348, 0.053, 23.192], [3.74, 5.31, 21.179], [2.839, -0.01, 19.345], [9.038, 3.557, 23.14], [6.842, 5.397, 19.065], [2.494, 5.304, 22.766], [6.597, 3.558, 23.19], [1.018, 8.805, 21.378], [3.231, 1.783, 17.586], [7.743, 5.306, 22.766], [2.493, 1.804, 22.766], [8.208, 5.176, 17.152], [7.742, 1.805, 22.767], [1.348, 3.554, 23.194], [3.789, 3.556, 23.134], [0.544, 4.631, 12.854], [2.798, 3.513, 19.391], [8.99, 1.807, 21.182], [9.504, 3.65, 17.838], [3.93, 9.943, 15.18], [3.79, 7.057, 23.137], [10.406, 7.054, 21.666], [5.157, 3.557, 21.662], [10.84, 0.135, 19.609], [7.957, 3.509, 19.138], [5.771, 1.622, 17.556], [1.644, 5.165, 19.186], [1.018, 5.304, 21.38], [2.464, 9.439, 17.158], [2.425, 3.83, 14.499], [7.981, 7.186, 18.779], [1.017, 1.805, 21.381], [4.27, 0.068, 17.94], [10.732, 3.646, 19.558], [11.0, 2.015, 17.661], [1.35, 7.054, 23.191], [2.494, 8.803, 22.765], [10.406, 3.554, 21.667], [1.4, 7.096, 19.618], [9.039, 7.057, 23.141], [9.039, 0.055, 23.139], [5.477, 0.066, 19.616], [6.728, 8.752, 19.171], [5.157, 0.058, 21.663], [10.569, 1.766, 15.765], [6.268, 8.807, 21.376], [8.552, 2.165, 16.789], [8.99, 5.308, 21.181], [5.46, 3.454, 19.539], [4.237, 5.119, 14.228], [7.805, -0.01, 18.612], [7.857, 0.235, 16.493], [5.103, 3.644, 13.006], [9.517, 8.71, 14.103], [0.858, 9.099, 9.887], [5.806, 8.3, 15.152], [6.803, 4.486, 15.757], [2.677, 4.951, 17.346], [9.477, 0.206, 15.247], [5.868, 5.983, 14.965], [6.51, 0.173, 15.063], [4.876, 1.609, 14.516], [1.448, 9.013, 14.631], [2.123, 7.62, 13.463], [5.613, 9.016, 17.518], [2.702, 8.476, 11.607], [5.158, 0.354, 10.72], [10.696, 5.476, 17.742], [8.096, 8.41, 16.061]]}, "run_times": ["melt and quench of 2 cells with the learned potential PET-MAD, 64 runs (164 atoms): 2,180 to 5,998 s each on 4 vCPUs (AMD EPYC, Intel Xeon).", "r²SCAN relaxation, 128 runs (164 atoms): 141 to 934 s each on 16 vCPUs (AMD EPYC, Intel Xeon).", "HSE06 single point, 4 runs (164 atoms): 595 to 769 s each on 16 vCPUs (AMD EPYC, Intel Xeon)."]}